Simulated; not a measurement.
{"material": "Two layers of GaSe-type GaInTe₂ (Te–Ga–In–Te from the bottom), parallel", "series": ["One layer on GaSe-type GaInTe₂ (Te–Ga–In–Te from the bottom), parallel, on a common lattice: the upper layer changes", "GaSe-type GaInTe₂ (Te–Ga–In–Te from the bottom) on one layer, parallel, on a common lattice: the lower layer changes"], "method": "Plane-wave PAW DFT in VASP, with static nuclei and a dipole correction, for a free-standing stack. It's relaxed in r²SCAN+rVV10 at 480 eV and 9×9 k-points, and again in each of rev-vdW-DF2, optB86b-vdW and LDA, on that method's own lattice. The lattice is the lone layer's. HSE06-D3(BJ) gives single points on the r²SCAN+rVV10 structures, at 350 eV and 6×6 k-points. Levels are generalised Kohn–Sham ones, on the mesh and the lines of symmetry, or for HSE06 on its mesh and at the main method's edges and valleys. Spin–orbit coupling is left out unless it's named, and starts with spin were tried in r²SCAN+rVV10. Each layer's type of structure is assumed, and it may never have been made in that form. The whole upper layer is shifted along the cell's long diagonal, and at each shift only its mean place in the plane is held. Each stacking keeps its symmetry, which in the hollows is threefold. Barriers and stresses are read from a Fourier series through those energies and slopes. Real bilayers switch by moving their walls, so the barrier gives no coercive field. The FFT grids are set by hand, so that compared runs share them, and VASP warns wherever one is under its accurate size.", "definitions": "In the eclipsed stacking the facing anions lie over each other, and the hollow ones are a third and two thirds of the cell's long diagonal from it. A stacking's letters are its planes' sites from the bottom, with capitals for the anions and a space between layers. Two layers are parallel if the sites run the same way from the first plane of each to its second. The binding energy is against the layers alone on the same lattice, per area of one interface, and a spacing is between the facing planes of atoms. The potential's step is the electrostatic potential in the vacuum above less that below, and so is positive where the dipole points up. An electron's vacuum level is that much higher below than above. The polarisation is the dipole per area, which is ε₀ times the step. The moved electrons are those that cross the middle of a gap as the layers are put together.", "known_errors": ["Against measurements, r²SCAN+rVV10's mean absolute error, as a share of their mean, is 16% for the steps of BN's and four dichalcogenides' parallel stacks of 2 to 6 layers (chiefly Wang et al., arXiv:2108.07659, and Cao et al., arXiv:2407.20303; 14 values, mostly too low; 18% in changes between like cases, with 13 of 16 the right way; mark met); 2.8% for a BN bilayer's steps up to 1.7 GPa (arXiv:2609.30491; 5 values, mostly too high; 13% in changes between like cases, with 10 of 10 the right way; mark met); 6% for the splittings at K between the layers of WSe₂ (2 values; 36% in changes between like cases, with 1 of 1 the right way; mark met); 7% for bilayers' shear modes (10 values, mostly too low; 29% in changes between like cases, with 4 of 4 the right way; mark met); 6% for their breathing modes (7 values, mostly too low; 48% in changes between like cases, with 5 of 5 the right way; mark met); 51% for a shear wall's width in WS₂ (Weston et al., arXiv:1911.12664, who don't define it; 1 value, too high; mark missed); 0.3% for hexagonal layers' lattice constants, against their bulk crystals' (11 values, mostly too high; 2.2% in changes between like cases, with 53 of 53 the right way; mark met); 1.6% for the distances between layers' middles, against their bulk crystals' (13 values, mostly too high; 3.4% in changes between like cases, with 67 of 67 the right way; mark met). The marks are our own, and were set beforehand.", "Barriers and binding energies weren't checked against measurements. In an early sample of these bilayers, the bridge's energy differs from the RPA's by 6% (40 cases, and 30% at worst) in r²SCAN+rVV10, and by 77% (40 cases, mostly above, and 124% at worst) in HSE06-D3(BJ). Neither the RPA nor HSE06-D3(BJ) has its own spacings, on which that energy depends steeply.", "The LDA has no long-range dispersion. Its binding energies in an early sample of bilayers differ from r²SCAN+rVV10's by 34% (144 cases, mostly below, and 50% at worst).", "In an early sample, Quantum ESPRESSO differs from VASP by 7% (47 cases, mostly below, and at worst −9.9 against +1.9 mV) in the step, and 11% (56 cases, mostly below, and 18% at worst) in the bridge's energy. Each such percentage is the sum of the differences' sizes over the sum of the values'. A later case can differ by more than the sample's worst.", "A Janus layer's own step differs between the codes through Quantum ESPRESSO's potentials, which were made for PBE. In one MoSSe layer its step is 11% under VASP's with PseudoDojo's and 5% over with SG15's, while harder potentials move VASP's by under 2%.", "Band edges and gaps weren't checked against measurements. These methods' gaps, HSE06's included, are usually under a free layer's quasiparticle gap."], "layers_from_the_bottom": [{"layer": "GaSe-type GaInTe₂ (Te–Ga–In–Te from the bottom)", "structure": "of GaSe's type", "r²SCAN+rVV10": {"own_lattice_constant_A": 4.176, "strain_percent": 0.0, "size_of_its_own_step_V": 0.125}}], "symmetry": "The two hollow stackings aren't related by symmetry, so they can differ in energy, and their dipoles needn't be opposite.", "lattice_constant_A": {"r²SCAN+rVV10": 4.176, "rev-vdW-DF2": 4.205, "optB86b-vdW": 4.192, "LDA": 4.118}, "binding_energy_in_the_lower_hollow_meV_per_A2": {"r²SCAN+rVV10": 14.54, "LDA": 10.8}, "stackings": {"first hollow": {"sites": "AbbA BccB", "spacing_A": {"r²SCAN+rVV10": 3.439, "rev-vdW-DF2": 3.298, "optB86b-vdW": 3.294, "LDA": 3.144}, "potential's_step_mV": {"r²SCAN+rVV10": -281.1, "rev-vdW-DF2": -225.2, "optB86b-vdW": -244.3, "LDA": -277.2, "HSE06-D3(BJ)": -268.7}, "upward_force_left_on_the_upper_layer_eV_per_A_per_cell": {"HSE06-D3(BJ)": -0.124}, "electrons_moved_up_1e12_per_cm2": {"r²SCAN+rVV10": [1.11]}, "shear_mode_of_rigid_layers_per_cm": {"r²SCAN+rVV10": 12.1, "optB86b-vdW": 13.0, "LDA": 14.7}, "breathing_mode_of_rigid_layers_per_cm": {"r²SCAN+rVV10": 20.1, "rev-vdW-DF2": 20.6, "optB86b-vdW": 20.8, "LDA": 22.5}, "gap_eV": {"r²SCAN+rVV10": 1.214, "rev-vdW-DF2": 0.76, "rev-vdW-DF2 with spin–orbit coupling": 0.659, "optB86b-vdW": 0.824, "LDA": 0.811, "HSE06": 1.563}, "valence_and_conduction_edges_against_the_vacuum_above_eV": {"r²SCAN+rVV10": [-5.352, -4.138], "rev-vdW-DF2": [-5.271, -4.51], "rev-vdW-DF2 with spin–orbit coupling": [-5.126, -4.467], "optB86b-vdW": [-5.248, -4.424], "LDA": [-5.205, -4.394], "HSE06": [-5.527, -3.964]}, "their_places": {"r²SCAN+rVV10": ["0.12 of the way from Γ to K, with 41% and 59% on the layers from the bottom", "M, with 96% and 4% on the layers from the bottom"], "rev-vdW-DF2 with spin–orbit coupling": ["0.12 of the way from Γ to K, with 38% and 62% on the layers from the bottom", "Γ, with 53% and 47% on the layers from the bottom"], "HSE06": ["0.12 of the way from Γ to K, with 41% and 59% on the layers from the bottom", "Γ, with 65% and 35% on the layers from the bottom"]}}, "second hollow": {"sites": "AbbA CaaC", "energy_over_the_first_hollow_meV_per_cell": {"r²SCAN+rVV10": 3.59, "LDA": 7.45, "HSE06-D3(BJ)": 9.01}, "spacing_A": {"r²SCAN+rVV10": 3.486, "rev-vdW-DF2": 3.331, "optB86b-vdW": 3.33, "LDA": 3.195}, "potential's_step_mV": {"r²SCAN+rVV10": -207.1, "rev-vdW-DF2": -132.4, "optB86b-vdW": -151.4, "LDA": -162.8, "HSE06-D3(BJ)": -197.9}, "upward_force_left_on_the_upper_layer_eV_per_A_per_cell": {"HSE06-D3(BJ)": -0.126}, "electrons_moved_up_1e12_per_cm2": {"r²SCAN+rVV10": [-1.21]}, "shear_mode_of_rigid_layers_per_cm": {"r²SCAN+rVV10": 11.2, "optB86b-vdW": 12.1, "LDA": 13.2}, "breathing_mode_of_rigid_layers_per_cm": {"r²SCAN+rVV10": 19.7, "rev-vdW-DF2": 20.6, "optB86b-vdW": 20.7, "LDA": 21.9}, "gap_eV": {"r²SCAN+rVV10": 1.179, "rev-vdW-DF2": 0.77, "rev-vdW-DF2 with spin–orbit coupling": 0.673, "optB86b-vdW": 0.837, "LDA": 0.763, "HSE06": 1.546}, "valence_and_conduction_edges_against_the_vacuum_above_eV": {"r²SCAN+rVV10": [-5.338, -4.159], "rev-vdW-DF2": [-5.243, -4.473], "rev-vdW-DF2 with spin–orbit coupling": [-5.105, -4.432], "optB86b-vdW": [-5.222, -4.385], "LDA": [-5.179, -4.416], "HSE06": [-5.516, -3.97]}, "their_places": {"r²SCAN+rVV10": ["0.12 of the way from Γ to K, with 43% and 57% on the layers from the bottom", "M, with 53% and 47% on the layers from the bottom"], "rev-vdW-DF2 with spin–orbit coupling": ["0.12 of the way from Γ to K, with 42% and 58% on the layers from the bottom", "Γ, with 52% and 48% on the layers from the bottom"], "HSE06": ["0.12 of the way from Γ to K, with 44% and 56% on the layers from the bottom", "M, with 54% and 46% on the layers from the bottom"]}}, "bridge": {"sites": "midway between the hollows", "energy_over_the_first_hollow_meV_per_cell": {"r²SCAN+rVV10": 21.46, "LDA": 29.04, "HSE06-D3(BJ)": 39.74}, "spacing_A": {"r²SCAN+rVV10": 3.616, "LDA": 3.351}, "potential's_step_mV": {"r²SCAN+rVV10": -233.1, "LDA": -203.8, "HSE06-D3(BJ)": -222.9}, "upward_force_left_on_the_upper_layer_eV_per_A_per_cell": {"HSE06-D3(BJ)": -0.119}}, "eclipsed": {"sites": "AbbA AbbA", "energy_over_the_first_hollow_meV_per_cell": {"r²SCAN+rVV10": 90.29, "LDA": 95.76, "HSE06-D3(BJ)": 164.55}, "spacing_A": {"r²SCAN+rVV10": 4.277, "rev-vdW-DF2": 4.164, "optB86b-vdW": 4.157, "LDA": 4.097}, "potential's_step_mV": {"r²SCAN+rVV10": -209.0, "rev-vdW-DF2": -131.1, "optB86b-vdW": -150.1, "LDA": -168.4, "HSE06-D3(BJ)": -201.1}, "upward_force_left_on_the_upper_layer_eV_per_A_per_cell": {"HSE06-D3(BJ)": -0.091}}}, "sliding_between_the_hollows": {"change_in_the_step_from_the_first_to_the_second_mV": {"r²SCAN+rVV10": 74.0, "rev-vdW-DF2": 92.8, "optB86b-vdW": 92.9, "LDA": 114.4, "HSE06-D3(BJ)": 70.8}, "half_the_change_in_polarisation_pC_per_m": {"r²SCAN+rVV10": 0.327, "rev-vdW-DF2": 0.411, "optB86b-vdW": 0.411, "LDA": 0.507, "HSE06-D3(BJ)": 0.313}, "methods_agree_on_that_change's_sign": "yes", "methods_agree_on_the_lower_hollow": "yes", "barrier_from_the_lower_hollow_meV_per_cell": {"r²SCAN+rVV10": 21.48, "LDA": 29.11}, "barrier_from_the_lower_hollow_meV_per_A2": {"r²SCAN+rVV10": 1.422, "LDA": 1.982}, "barrier_from_the_higher_hollow_meV_per_cell": {"r²SCAN+rVV10": 17.89, "LDA": 21.67}, "largest_shear_stress_out_of_the_lower_hollow_MPa": {"r²SCAN+rVV10": 290.0, "LDA": 419.0}}, "r²SCAN+rVV10_along_the_long_diagonal": {"shift_from_the_eclipsed_stacking_A": [0.0, 1.206, 2.411, 3.014, 3.617, 4.22, 4.823, 6.028], "energy_meV_per_cell": [90.29, 58.77, 0.0, 11.97, 21.46, 14.05, 3.59, 59.1], "spacing_A": [4.277, 3.93, 3.439, 3.539, 3.616, 3.557, 3.486, 3.935], "potential's_step_mV": [-209.0, -223.4, -281.1, -260.7, -233.1, -215.0, -207.1, -212.0]}, "r²SCAN+rVV10_structure_in_the_first_hollow": {"cell_A": [[3.6169, -2.0882, 0.0], [3.6169, 2.0882, 0.0], [0.0, 0.0, 28.0]], "fractional_positions": {"Te": "0.0000 0.0000 0.2499; 0.0000 0.0000 0.4386; 0.3333 0.3333 0.5615; 0.3333 0.3333 0.7502", "Ga": "0.3333 0.3333 0.2936; 0.6667 0.6667 0.6052", "In": "0.3333 0.3333 0.3867; 0.6667 0.6667 0.6983"}}, "run_times": ["r²SCAN+rVV10 relaxation in VASP, 6 runs (4 to 8 atoms): 128 to 1,003 s each on 8 vCPUs (AMD EPYC).", "r²SCAN+rVV10 relaxation in VASP, 5 runs (8 atoms): 532 to 995 s each on 16 vCPUs (AMD EPYC, Intel Xeon).", "r²SCAN+rVV10 single point and bands in VASP, 2 runs (8 atoms): 359 to 379 s each on 16 vCPUs (AMD EPYC).", "r²SCAN+rVV10 single points in VASP, 2 runs (8 atoms): 1,095 to 1,336 s each on 8 vCPUs (AMD EPYC).", "rev-vdW-DF2 relaxation in VASP, 10 runs (4 to 8 atoms): 80 to 518 s each on 8 vCPUs (AMD EPYC, Intel Xeon).", "rev-vdW-DF2 single point and bands in VASP, 2 runs (8 atoms): 171 to 175 s each on 16 vCPUs (AMD EPYC, Intel Xeon).", "rev-vdW-DF2 single point and bands with spin–orbit coupling in VASP, 2 runs (8 atoms): 579 to 1,088 s each on 32 vCPUs (AMD EPYC).", "rev-vdW-DF2 single points in VASP, 2 runs (8 atoms): 425 to 623 s each on 8 vCPUs (AMD EPYC, Intel Xeon).", "optB86b-vdW relaxation in VASP, 10 runs (4 to 8 atoms): 60 to 840 s each on 8 vCPUs (AMD EPYC, Intel Xeon).", "optB86b-vdW single point and bands in VASP, 2 runs (8 atoms): 139 to 154 s each on 16 vCPUs (AMD EPYC, Intel Xeon).", "optB86b-vdW single points in VASP, 2 runs (8 atoms): 394 to 646 s each on 8 vCPUs (AMD EPYC, Intel Xeon).", "LDA relaxation in VASP, 10 runs (4 to 8 atoms): 40 to 559 s each on 8 vCPUs (AMD EPYC, Intel Xeon).", "LDA single point and bands in VASP, 2 runs (8 atoms): 124 to 183 s each on 16 vCPUs (AMD EPYC).", "LDA single points in VASP, 2 runs (8 atoms): 423 to 430 s each on 8 vCPUs (AMD EPYC).", "HSE06-D3(BJ) single point in VASP, 4 runs (8 atoms): 800 to 1,290 s each on 32 vCPUs (AMD EPYC).", "r²SCAN+rVV10 single points with spin in VASP, 2 runs (8 atoms): 832 to 1,271 s each on 8 vCPUs (AMD EPYC).", "r²SCAN+rVV10 single points of the layers, together and alone, in VASP, 2 runs (8 atoms): 490 to 552 s each on 8 vCPUs (AMD EPYC, Intel Xeon).", "r²SCAN+rVV10 relaxation in VASP (8 atoms): 498 s on 32 vCPUs (AMD EPYC)."]}